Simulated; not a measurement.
{"formula": "Sr2Pa2O5Se2", "space_group": "I4/mmm", "property": "refractive index and optical absorption", "method": {"name": "r²SCAN by independent particles, moved to HSE06's gap, without excitons, local fields, phonons or spin–orbit coupling", "program": "dft", "known_error": "In our tests on 54 crystals with direct gaps over 1.2 eV, it missed the refractive index measured below the gap by 3% on average, while Abbe numbers were about a quarter too high, and absorption near the edge was often only half the measured."}, "notes": ["If p, d or f levels of Pa form a band edge, spin–orbit coupling mixes them, which can brighten a weak or forbidden transition, though not one that parity forbids, and can shrink the spread between polarisations. r²SCAN misplaces the f levels of Pa, so the transitions from or to them are unreliable.", "The onsets share the error of HSE06's gap. In our three tests on gaps that end in an empty f level, HSE06 without spin–orbit coupling lay 0 to 1.1 eV above the measured optical gap.", "The remaining notes are on the crystal's structure and ground state.", "Few compounds of Pa have been made, so a missing competing phase is likelier than usual.", "Where empty 5f levels set the gap, that in r²SCAN can be far narrower than a hybrid functional's, and we haven't tested it against measurement.", "With spin–orbit coupling a gap in r²SCAN is usually too narrow, so it needn't be nearer the real one than the gap without."], "caution": "Some of these results are doubtful; see the notes after them.", "structure": {"cell": {"a": 4.303, "c": 25.338}, "sites": [["Sr", "4e", 0, 0, 0.3255], ["Pa", "4e", 0, 0, 0.0834], ["O", "2a", 0, 0, 0], ["O", "8g", 0, 0.5, 0.097], ["Se", "4e", 0, 0, 0.1983]], "relaxed_in": "r²SCAN", "starting_structure": "a calculated one from the Alexandria database"}, "values": {"refractive_index_at_long_wavelengths": 2.12, "electronic_permittivity": 4.51, "refractive_index_at_589_nm": 2.21, "refractive_index_at_589_nm_by_polarisation": {"across c": 2.14, "along c": 2.34}, "birefringence_at_long_wavelengths": 0.149, "birefringence_at_589_nm": 0.201, "abbe_number": 17, "onset_of_direct_absorption_at_1_per_μm_eV": 3.5, "onset_above_band_gap_eV": 0.43, "onset_of_direct_absorption_at_10_per_μm_eV": 3.61, "direct_absorption_at_589_nm_per_μm": 0, "efficiency_of_an_ideal_solar_cell_0.5_μm_thick_by_direct_absorption_percent": 1.8}, "ground_state": {"method": "r²SCAN", "program": "dft", "energy_above_hull_meV_per_atom": 58, "magnetic_order": "none"}, "notes_on_the_results": {"notes": ["Every transition is moved up by 1.09 eV, which makes the least direct gap 3.24 eV, as in HSE06. The band gap in HSE06 is 3.07 eV, and without phonons nothing is absorbed between the two.", "The transition across r²SCAN's least direct gap, at Γ, is weak: its Kane energy 2|p|²/m is 0.05 eV, as a mean over polarisations (0.07 across c and 0.00 along c). Several states lie at each end, and the Kane energy is summed over those at one end. The first transition at that point whose mean Kane energy is 1 eV or more lies 1.19 eV higher.", "Some polarisation reaches 1 per μm at 3.27 eV, and each has done so by 3.50 eV. But they don't all reach it at once until 3.68 eV. By axis, it is first reached at 3.27 eV across c and 3.50 eV along c.", "Up to 10 eV, the mean ε₂, smoothed by 0.1 eV, has peaks of 3.3 at 4.5 eV, 4.0 at 5.6 eV and 6.1 at 8.4 eV.", "Sunlight (AM1.5G) offers 1.5 mA/cm² above the band gap of 3.07 eV, of which a film 500 nm thick on a mirror, with no reflection at its front, absorbs 0.7 by direct transitions. With only the radiative loss of a perfect absorber with that gap, a film's efficiency would be 1.8%.", "Spin–orbit coupling, which is left out, narrows the least direct gap by 0.26 eV, and may move the onsets by as much."]}, "run_times": {"this_property": ["HSE06 single point with band energies (11 atoms, 49 k-points, bands at 4 k-points): 43 s on 16 vCPUs (AMD EPYC).", "r²SCAN single point with independent-particle optics (11 atoms, 100 k-points, 50-point k-mesh for the optics, 133 bands, k·p interpolation between the k-points): 2.0 min on 4 vCPUs (Intel Xeon).", "r²SCAN single point with independent-particle optics (11 atoms, 100 k-points, 1 k-point for the optics, 53 empty bands): 34 s on 4 vCPUs (Intel Xeon).", "Together these used 22 vCPU-minutes."]}}